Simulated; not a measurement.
{"what": "the Si 2p and O 1s XPS lines at a defect", "defect": "a dangling bond on Si, backed by three Si", "place": "0.7 Å into the Si from interface 4, the lower (001) face of Si under SiO₂", "stack": "HfO₂/SiO₂ on Si(001)", "series": ["XPS lines: the dangling bonds of one stack, in a stack of HfO₂/SiO₂ on Si(001)", "XPS lines: the dangling bond left at site 116 in a stack of HfO₂/SiO₂ on Si(001), and in stacks of the same bonding, by the channel's share of Ge", "XPS lines: the dangling bond left at site 116 in a stack of HfO₂/SiO₂ on Si(001), and in stacks of the same bonding, by the high-κ layer's share of Zr"], "model": "The clean cell has 289 atoms and is 10.9 × 10.9 Å in the plane. It repeats 16 Å of Si, 6 Å of amorphous SiO₂, 10 Å of amorphous HfO₂ and 6 Å of amorphous SiO₂, with no vacuum. The cell is a periodic stack of 16 Å of Si(001), at its own r²SCAN lattice in the plane, and 10 Å of amorphous HfO₂, of about 9.5 g/cm³, with 6 Å of amorphous SiO₂ between them on each side. The channel's two faces have 24 Si–O and 4 Si–H bonds, and 2 Si–Si between their own atoms. The film has just enough oxygen to close every shell. The learned potentials NEP89 and PET-MAD melted the film and cooled it over about 160 ps, with restraints that kept the faces' chosen bonds, the layers and a small dipole, and kept it from crystallising. It was chosen from several such quenches for a clean gap and a weak field in the channel, in r²SCAN. r²SCAN made and undid 24 defects in it, to let it settle, and relaxed its atoms and its period. A real interface has many local structures, and this is only one model.", "method": "XPS binding energies by ΔSCF in VASP 6.6.1, with plane waves to 420 eV and PAW potentials, in the screened hybrid HSE06, the meta-GGA r²SCAN and the GGA PBEsol, each self-consistent. A binding energy is the total energy with one core electron taken from one atom, less the ground state's, with the atoms held. The valence electrons relax about the hole. The hole is spherical and has no spin, and the other core electrons are frozen, so there are no multiplets, spin–orbit splittings, satellites or widths. The structures were relaxed beforehand in our DFT code's HSE06. The runs have the one k-point (¼, ¼, ¼). The electron leaves the cell, and the hole's periodic images are removed by this study's own solution of Komsa and Pasquarello's model, with the layers' calculated optical permittivities. That leaves a lone hole at its nearest interface, with the thick layer on each side going on for ever, and with any layer of under 8.5 Å between them as it is. No layer has free carriers. The defect has the lowest form that a search found near its site, from starts that were built by rule or proposed by learned potentials. It's named as it was built, and its bonds show what it became. Only a few of the added and near atoms have a hole. Most near ones were picked for a bond to an added atom or for the largest change of their potential in our DFT code, so they aren't typical. Each charge has the spin that a search for lower electronic states found in our DFT code, and keeps it with the hole. Of the charges that stayed at the defect, those given are up to three that HSE06 has lowest as the Fermi level crosses the gap of Si, with the one at its top, and the neutral one of a bare O vacancy. None under −4 was tried, and those over +4 only for some impurities and added protons. The defect's own images are removed by that model too, with static permittivities, and its cell is lined up with the clean stack at the far atoms. The PAW files are H, Hf_sv_GW, O and Si_GW. VASP's warning from BRMIX comes once, as a charged cell's run starts from neutral atoms' densities, and is harmless there. Where mixing didn't settle, a run went on by direct minimisation, and any error from FEXCP is that first try's.", "known_errors": "Against measurements, this study's HSE06 values (r²SCAN's at metals) were off on average by 0.32 eV (28.4%) in 55 shifts of atoms at interfaces or defects (with the right sign in 50 of the 51 of 0.3 eV or more), 0.33 eV (12.1%) in 16 shifts between layers (with the right sign in 16 of the 16 of 0.3 eV or more) and 0.42 eV (42% of a typical shift of 1 eV) in 38 lines counted from another element's or from a metal's Fermi level. Our marks are 25% with nine right signs in ten for each of the first two groups, and 0.5 eV for the third. By those, the first misses. Without GeO₂'s values, whose miss led us to change Ge's PAW file, the first group was 0.29 eV (26.6%) off, and the first misses. 49 more measured values have no calculated one. A measured peak's assignment to a bonding is itself often inferred, and some were measured on another shell, as Ga's and Ge's 3d. Of the shifts in the first two groups, Si's 36 were 0.20 eV (10.8%) off; O's 12 were 0.50 eV (32.1%) off. As a test of the frozen core, HSE06's shifts between gas molecules were set against all-electron ΔSCF in PySCF: Si 2p was, on average over 5 shifts, 0.26 eV (12%) too large; O 1s was, on average over 15 shifts, 0.02 eV (1%) off. In r²SCAN, a cell of twice the area moved six shifts in three clean stacks by up to 0.04 eV (4% of a shift of 1 eV), and a 4 × 4 mesh of k-points by up to 0.01. A shift between two layers includes this model's interface dipole. Its error can only be judged from the band offsets, which have the functional's own error too. In our DFT code's HSE06 its barrier for holes from Si into amorphous SiO₂, as a mean over its interfaces, is 0.61 eV (14%) under the median of 4 laboratories' measurements. In our DFT code's HSE06 its barrier for holes from amorphous HfO₂ into amorphous SiO₂, as a mean over its interfaces, is 0.54 eV (53%) under the median of 2 laboratories' measurements. Over this study's defects the size checks average 0.02, 0.03 and 0.07 eV at charges 0, ±1 and ±2 (about 9, 3 and 6% of the initial-state changes), though far-reaching forms have none. At ±3 and ±4, where few have one, the correction for the defect's images averages 0.4 eV (25%). No higher charge has one, so those are the least sure. ", "notes": ["An unpaired electron splits the lines of the atoms that it lies on, and the values are of the mean.", "A hole and its periodic images can pull an empty level under the filled ones, and the lowest state then has electrons in that level, which sudden photoemission need not put there. Where that happened or was likely, or the run didn't settle, the value is instead that of the state which direct minimisation reaches from the ground state's orbitals, with no empty bands, of which VASP warns. That is so in PBEsol for O212 in the clean stack and O142 in the clean stack, and in r²SCAN and PBEsol for O247 in the clean stack.", "No value is given where it wasn't run, as r²SCAN's hole had drawn electrons into an empty level. That is so in HSE06 for Si6 in charge 0.", "No value is given where the hole pulls an empty level under the filled ones, and draws electrons into it, which sudden photoemission need not do. That is so in r²SCAN and PBEsol for Si6 in charge 0, and in PBEsol for O115 in charge 0."], "conventions": "A shift is positive where the binding energy is higher, and counts from a layer's mean line in the clean stack: Si 2p from that of the Si and O 1s from that of the amorphous SiO₂ between interfaces 1 and 2. A mean line is that of the layer's regular inner atoms, with their mean initial state and the mean screening of up to three of them. A shift's initial-state part is that of the core's Kohn–Sham level in the ground state, and its final-state part is the rest, which comes from how the hole is screened. Each binding energy is calculated as a difference from the same line in a gas, and put on an absolute scale by the measured Si 2p at 107.3 eV in SiH₄ (as given in Ozaki, arXiv:1607.05544, 2016) and O 1s at 539.9 eV in H₂O (as given in Huang, J. Chem. Theory Comput., 20, 7990, 2024). A shift uses no measured value. The valence edge of Si is its bulk's, at the layer's middle in the clean stack, in each functional's own bands, and a crystal's includes spin–orbit coupling. Its distance from this cell's last filled level is our DFT code's, with r²SCAN's for PBEsol. A measurement from the Fermi level is higher by that level's height over the edge. An IAO charge is an atom's charge in our DFT code's intrinsic atomic orbitals, in HSE06, without the hole. Atoms keep their numbers in the clean stack. A depth counts from the plane that divides two layers, which an interface's own atoms can lie on either side of. Interface 1 is the upper (001) face of Si under SiO₂. Interface 2 is the first interface of SiO₂ with HfO₂. Interface 3 is the second interface of SiO₂ with HfO₂. Interface 4 is the lower (001) face of Si under SiO₂. Added atoms follow the last. A change is an atom's binding energy with the defect, less its own in the clean stack. Places in Å count from the defect's centre, with z across the layers. A size check is what a cell of twice the area, relaxed again, would add to a line's initial-state part, going by the potential at that atom in our DFT code's HSE06. The values don't include it.", "mean_lines_of_the_clean_stack": [{"line": "Si 2p", "layer": "Si", "inner_atoms": 64, "of_which_a_hole_counts_in_the_mean": 1, "shift_eV": "the zero", "Si 2p binding energy from the valence edge of Si, eV": {"HSE06": 99.13, "r²SCAN": 99.28, "PBEsol": 99.59}, "standard_deviation_of_their_initial_state_shifts_in_PBEsol_eV": 0.07, "slope_of_the_layer's_initial_state_shifts_along_z_in_PBEsol_eV_per_nm": 0.03, "part of the line that is screening by the other layers, in the continuum model, eV": 0.02}, {"line": "Si 2p", "layer": "amorphous SiO₂ between interfaces 1 and 2", "inner_atoms": 9, "of_which_a_hole_counts_in_the_mean": 3, "shift_eV": {"HSE06": 3.74, "r²SCAN": 3.83, "PBEsol": 3.45}, "Si 2p binding energy from the valence edge of Si, eV": {"HSE06": 102.87, "r²SCAN": 103.11, "PBEsol": 103.04}, "standard_deviation_of_their_initial_state_shifts_in_PBEsol_eV": 0.21, "slope_of_the_layer's_initial_state_shifts_along_z_in_PBEsol_eV_per_nm": -0.34, "part of the line that is screening by the other layers, in the continuum model, eV": -0.54}, {"line": "O 1s", "layer": "amorphous SiO₂ between interfaces 1 and 2", "inner_atoms": 14, "of_which_a_hole_counts_in_the_mean": 3, "shift_eV": "the zero", "O 1s binding energy from the valence edge of Si, eV": {"HSE06": 531.96, "r²SCAN": 532.28, "PBEsol": 532.44}, "standard_deviation_of_their_initial_state_shifts_in_PBEsol_eV": 0.16, "slope_of_the_layer's_initial_state_shifts_along_z_in_PBEsol_eV_per_nm": -0.34, "part of the line that is screening by the other layers, in the continuum model, eV": -0.54}, {"line": "O 1s", "layer": "amorphous HfO₂", "inner_atoms": 27, "of_which_a_hole_counts_in_the_mean": 3, "shift_eV": {"HSE06": -1.33, "r²SCAN": -1.4, "PBEsol": -1.32}, "O 1s binding energy from the valence edge of Si, eV": {"HSE06": 530.63, "r²SCAN": 530.88, "PBEsol": 531.12}, "standard_deviation_of_their_initial_state_shifts_in_PBEsol_eV": 0.23, "slope_of_the_layer's_initial_state_shifts_along_z_in_PBEsol_eV_per_nm": 0.02, "part of the line that is screening by the other layers, in the continuum model, eV": 0.01}, {"line": "Si 2p", "layer": "amorphous SiO₂ between interfaces 3 and 4", "inner_atoms": 8, "of_which_a_hole_counts_in_the_mean": 3, "shift_eV": {"HSE06": 3.92, "r²SCAN": 4.01, "PBEsol": 3.61}, "Si 2p binding energy from the valence edge of Si, eV": {"HSE06": 103.06, "r²SCAN": 103.29, "PBEsol": 103.2}, "standard_deviation_of_their_initial_state_shifts_in_PBEsol_eV": 0.54, "slope_of_the_layer's_initial_state_shifts_along_z_in_PBEsol_eV_per_nm": -0.11, "part of the line that is screening by the other layers, in the continuum model, eV": -0.56}, {"line": "O 1s", "layer": "amorphous SiO₂ between interfaces 3 and 4", "inner_atoms": 16, "of_which_a_hole_counts_in_the_mean": 3, "shift_eV": {"HSE06": 0.06, "r²SCAN": 0.05, "PBEsol": 0.03}, "O 1s binding energy from the valence edge of Si, eV": {"HSE06": 532.02, "r²SCAN": 532.33, "PBEsol": 532.47}, "standard_deviation_of_their_initial_state_shifts_in_PBEsol_eV": 0.33, "slope_of_the_layer's_initial_state_shifts_along_z_in_PBEsol_eV_per_nm": -0.11, "part of the line that is screening by the other layers, in the continuum model, eV": -0.53}], "the_same_atoms_in_the_clean_stack": [{"atom": "Si6", "place": "0.7 Å into the Si from interface 4", "bonds_angstrom": {"H116": 1.476, "Si16": 2.332, "Si9": 2.34, "Si5": 2.436}, "iao_charge": 0.07, "Si 2p shift, eV": {"HSE06": 0.03, "r²SCAN": 0.05, "PBEsol": 0.0}, "parts_of_PBEsol's_shift_eV": {"initial_state": -0.22, "final_state": 0.22}}, {"atom": "O115", "place": "0.8 Å into the amorphous SiO₂ from interface 4", "bonds_angstrom": {"Si185": 1.605, "Si5": 1.642}, "bond_angles_degrees": [141], "iao_charge": -0.9, "O 1s shift, eV": {"HSE06": -0.74, "r²SCAN": -0.76, "PBEsol": -0.72}, "parts_of_PBEsol's_shift_eV": {"initial_state": -0.11, "final_state": -0.61}}], "with_the_defect": [{"charge": "0", "net_spin_moment_mu_B": 1, "hirshfeld_spins_in_dft's_HSE06": {"Si6": 0.55}, "Fermi levels at which our DFT code's HSE06 has it lowest of the charges that stayed at the defect, in eV over the valence edge of Si where that layer comes nearest, in a gap of 1.13 eV": [0.0, 0.78], "place": "0.7 Å into the Si from interface 4", "atoms_with_a_hole": [{"atom": "Si6", "which": "0.0 Å from the defect's centre", "place": "0.7 Å into the Si from interface 4", "bonds_angstrom": {"Si16": 2.327, "Si9": 2.335, "Si5": 2.417}, "bond_angles_degrees": [107, 108, 110], "iao_charge": -0.05, "size_check_eV": 0.0}, {"atom": "O115", "which": "3.5 Å from the defect's centre", "place": "0.8 Å into the amorphous SiO₂ from interface 4", "bonds_angstrom": {"Si185": 1.606, "Si5": 1.642}, "bond_angles_degrees": [140], "iao_charge": -0.9, "O 1s shift, eV": {"HSE06": -0.78, "r²SCAN": -0.8}, "change_eV": {"HSE06": -0.04, "r²SCAN": -0.05}, "size_check_eV": 0.01}], "near_atoms_angstrom": {"Si6": [0.0, 0.0, 0.0], "Si16": [-0.82, 1.85, 1.15], "Si9": [1.85, -0.76, 1.2], "Si5": [-1.65, -1.76, -0.03], "Si21": [-2.2, 0.57, 2.52], "Si22": [0.64, -2.23, 2.55], "O115": [-2.09, -2.4, -1.48], "O276": [1.28, -0.27, -3.33], "O161": [-1.43, -0.66, -3.25], "O111": [2.57, -1.97, -1.64], "O213": [-0.6, 1.74, -3.16], "Si13": [-3.47, -0.76, 1.04], "Si14": [-0.65, -3.53, 1.1], "Si131": [-0.23, 0.28, -3.73], "Si1": [3.36, -1.82, -0.19], "Si30": [-0.79, -0.82, 3.8], "Si7": [-1.95, 3.46, -0.11]}, "PBEsol's initial-state changes of the near atoms' lines, with no hole, eV": {"Si6 2p": 0.25, "Si16 2p": 0.09, "Si9 2p": 0.07, "Si5 2p": -0.03, "Si21 2p": 0.04, "Si22 2p": 0.03, "O115 1s": -0.03, "O276 1s": -0.03, "O161 1s": -0.05, "O111 1s": -0.05, "O213 1s": -0.01, "Si13 2p": -0.02, "Si14 2p": -0.02, "Si131 2p": -0.07, "Si1 2p": -0.05, "Si30 2p": -0.02, "Si7 2p": -0.03}}, {"charge": "−1", "net_spin_moment_mu_B": 0, "Fermi levels at which our DFT code's HSE06 has it lowest of the charges that stayed at the defect, in eV over the valence edge of Si where that layer comes nearest, in a gap of 1.13 eV": [0.78, 1.13], "place": "0.4 Å into the Si from interface 4", "atoms_with_a_hole": [{"atom": "Si6", "which": "0.0 Å from the defect's centre", "place": "0.4 Å into the Si from interface 4", "bonds_angstrom": {"Si16": 2.354, "Si9": 2.36, "Si5": 2.418}, "bond_angles_degrees": [98, 99, 101], "iao_charge": -0.34, "Si 2p shift, eV": {"HSE06": -1.42, "r²SCAN": -1.38, "PBEsol": -1.18}, "parts_of_PBEsol's_shift_eV": {"initial_state": -1.13, "final_state": -0.05}, "change_eV": {"HSE06": -1.45, "r²SCAN": -1.43, "PBEsol": -1.18}, "parts_of_PBEsol's_change_eV": {"initial_state": -0.91, "final_state": -0.27}, "size_check_eV": -0.02}, {"atom": "O115", "which": "3.5 Å from the defect's centre", "place": "0.8 Å into the amorphous SiO₂ from interface 4", "bonds_angstrom": {"Si185": 1.594, "Si5": 1.666}, "bond_angles_degrees": [139], "iao_charge": -0.91, "O 1s shift, eV": {"HSE06": -1.24, "r²SCAN": -1.23, "PBEsol": -1.12}, "parts_of_PBEsol's_shift_eV": {"initial_state": -0.49, "final_state": -0.63}, "change_eV": {"HSE06": -0.5, "r²SCAN": -0.47, "PBEsol": -0.4}, "parts_of_PBEsol's_change_eV": {"initial_state": -0.38, "final_state": -0.02}, "size_check_eV": -0.05}], "near_atoms_angstrom": {"Si6": [0.0, 0.0, 0.0], "Si16": [-0.88, 1.67, 1.41], "Si9": [1.67, -0.82, 1.45], "Si5": [-1.65, -1.75, 0.26], "O276": [1.21, -0.39, -3.16], "O115": [-2.16, -2.44, -1.16], "O213": [-0.68, 1.67, -2.96], "Si131": [-0.32, 0.18, -3.44], "O161": [-1.56, -0.74, -3.02], "O111": [2.48, -2.06, -1.35], "Si21": [-2.3, 0.49, 2.82], "Si22": [0.57, -2.32, 2.84], "Si1": [3.24, -1.9, 0.13], "Si13": [-3.54, -0.86, 1.34], "Si7": [-2.01, 3.32, 0.21], "O117": [-2.47, 2.76, -1.26], "Si14": [-0.76, -3.6, 1.39]}, "PBEsol's initial-state changes of the near atoms' lines, with no hole, eV": {"Si6 2p": -0.91, "Si16 2p": -0.35, "Si9 2p": -0.34, "Si5 2p": -0.51, "O276 1s": -0.24, "O115 1s": -0.38, "O213 1s": -0.22, "Si131 2p": -0.18, "O161 1s": -0.27, "O111 1s": -0.28, "Si21 2p": -0.34, "Si22 2p": -0.33, "Si1 2p": -0.31, "Si13 2p": -0.31, "Si7 2p": -0.29, "O117 1s": -0.23, "Si14 2p": -0.3}}], "agreement_of_the_functionals_on_the_changes": {"margin": 0.1, "all methods": {"on_each_atom's_sign": {"agree": 2, "disagree": 0, "too_close_to_tell": 1}, "on_each_pair's_order": {"agree": 3, "disagree": 0}}, "r²SCAN against HSE06": {"on_each_atom's_sign": {"agree": 2, "disagree": 0, "too_close_to_tell": 1}, "on_each_pair's_order": {"agree": 3, "disagree": 0}, "mean_difference": 0.0133, "mean_absolute_difference_as_percent_of_the_mean_size": 3.0, "mean_absolute_difference_in_changes_between_atoms_as_percent_of_their_mean_size": 2.8}, "PBEsol against HSE06": {"on_each_atom's_sign": {"agree": 2, "disagree": 0}, "on_each_pair's_order": {"agree": 1, "disagree": 0}, "mean_difference": 0.185, "mean_absolute_difference_as_percent_of_the_mean_size": 19.0, "mean_absolute_difference_in_changes_between_atoms_as_percent_of_their_mean_size": 17.9}}, "median minutes for one hole on 32 CPUs, with each functional starting from the last one's orbitals": {"PBEsol": 8.9, "r²SCAN": 10.4, "HSE06": 69.1}, "run_times": ["single points of the ground state in VASP, in PBEsol, then r²SCAN, then HSE06, 3 runs (288 to 289 atoms): 4,822 to 10,228 s each on 32 vCPUs (AMD EPYC, Intel Xeon).", "single points with a core hole in VASP, in PBEsol, then r²SCAN, then HSE06, 21 runs (288 to 289 atoms): 3,901 to 15,198 s each on 32 vCPUs (AMD EPYC, Intel Xeon).", "single points with a core hole and no empty bands in VASP, from PBEsol's ground state, in PBEsol, 2 runs (289 atoms): 445 to 463 s each on 32 vCPUs (AMD EPYC).", "single points with a core hole and no empty bands in VASP, from PBEsol's ground state, in PBEsol, then r²SCAN (289 atoms): 1,082 s on 32 vCPUs (AMD EPYC).", "single points with a core hole in VASP, in PBEsol, then r²SCAN (288 atoms): 1,464 s on 32 vCPUs (AMD EPYC)."]}